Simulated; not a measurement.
{"formula": "TlH2PO3Se", "space_group": "Cm", "property": "effective masses", "method": {"name": "r²SCAN without spin–orbit coupling or phonons, as the bare bands' conductivity masses, averaged over each edge's carriers at 300 K", "program": "The DFT code and BoltzTraP2 26.3.1", "known_error": "Without spin–orbit coupling, masses in compounds of Tl, Pb, Bi, Po or At can be far off, and in our tests on two lead chalcogenides were about four times the measured ones or more."}, "notes": ["A carrier's mass is the harmonic mean over directions.", "The distance to the next band is the least at one k-point, among the states within 0.1 eV of the edge.", "Spin–orbit coupling on its heavy atoms can change the masses markedly.", "Coordinates of k are in the reciprocal axes of the conventional cell.", "The remaining notes are on the crystal's structure and ground state.", "The gap in r²SCAN is typically 20 to 30% too narrow, by our tests.", "With spin–orbit coupling a gap in r²SCAN is usually too narrow, so it needn't be nearer the real one than the gap without."], "values": {"electron_mass_mₑ": 0.57, "electron_masses_by_direction_mₑ": {"along b": 0.4, "at 15° from [10−1]": 0.5, "at 18° from [101]": 1.3}, "electron_density_of_states_mass_mₑ": 1.1, "effective_density_of_conduction_states_at_300_K_per_cm3": 2.8e+19, "conduction_bottom_at": "zone-boundary point k = (0.5, 0.5, 0)", "distance_to_the_next_conduction_band_eV": 1.26, "hole_mass_mₑ": 1.2, "hole_masses_by_direction_mₑ": {"along b": 0.49, "at 20° from a": 2.2, "at 20° from the normal to the ab plane": 9.2}, "hole_density_of_states_mass_mₑ": 3.7, "effective_density_of_valence_states_at_300_K_per_cm3": 1.8e+20, "valence_top_at": "zone-boundary point k = (0.5, 0.5, 0)", "distance_to_the_next_valence_band_eV": 0.41}, "structure": {"cell": {"a": 6.543, "b": 6.445, "c": 6.258, "beta": 106.92}, "sites": [["Tl", "2a", 0, 0, 0], ["H", "4b", 0.1498, 0.1948, 0.5536], ["P", "2a", 0.4803, 0, 0.4812], ["O", "2a", 0.244, 0, 0.47], ["O", "4b", 0.0876, 0.3085, 0.6271], ["Se", "2a", 0.5354, 0, 0.1582]], "relaxed_in": "r²SCAN", "starting_structure": "a calculated one from the Open Quantum Materials Database"}, "ground_state": {"method": "r²SCAN", "program": "dft", "energy_above_hull_meV_per_atom": 12, "magnetic_order": "none"}, "run_times": {"this_property": ["r²SCAN single point with band energies (8 atoms, 75 k-points, bands at 138 k-points): 24 s on 4 vCPUs (Intel Xeon).", "r²SCAN single point with band energies, 4 runs (8 atoms, 75 k-points): from 6 s (bands at 265 k-points) to 13 s (bands at 320 k-points) on 16 vCPUs (Intel Xeon), summing to 40 s.", "BoltzTraP2, band interpolation and Boltzmann transport (8 atoms, 3 bands, 652 irreducible k-points): 10 s on 4 vCPUs (AMD EPYC).", "Together these used 13 vCPU-minutes."]}}